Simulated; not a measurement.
{"formula": "CaIrSb2", "space_group": "P4/nmm", "property": "plasma frequency and Fermi velocity", "method": {"name": "r²SCAN", "program": "The DFT code and BoltzTraP2 26.3.1", "known_error": "In our tests on 28 metals, its plasma frequencies missed the measured ones by 13% in the median and were mostly too high, most of all in the magnets Fe and FeSn, at 1.7 and 2.6 times the measured."}, "notes": ["BoltzTraP2 interpolated the bands from 12493 irreducible k-points. The sums over the Fermi surface are at 300 K, without spin–orbit coupling. The plasma frequency is Drude's, unscreened. All electrons are taken to have one mean free path λ, which isn't calculated. Correlations that make electrons heavier are left out."], "values": {"plasma_frequency_eV": 4.84, "rms_fermi_velocity_1e5_m_per_s": 7.73, "resistivity_times_mean_free_path_1e-16_ohm_m2": 18.4, "lowest_plasma_frequency_eV": 2.22, "highest_plasma_frequency_eV": 5.71, "resistivity_times_mean_free_path_along_best_axis_1e-16_ohm_m2": 13.9, "resistivity_times_mean_free_path_along_worst_axis_1e-16_ohm_m2": 52.1}, "structure": {"origin_choice": 2, "cell": {"a": 4.315, "c": 10.175}, "sites": [["Ca", "2c", 0.25, 0.25, 0.2543], ["Ir", "2a", 0.75, 0.25, 0], ["Sb", "2b", 0.75, 0.25, 0.5], ["Sb", "2c", 0.25, 0.25, 0.8497]], "relaxed_in": "r²SCAN", "starting_structure": "a calculated one from the Alexandria database"}, "ground_state": {"method": "r²SCAN", "program": "dft", "energy_above_hull_meV_per_atom": 112, "magnetic_order": "none"}, "notes_on_the_results": {"notes": ["The plasma frequency is 5.71 eV in the ab plane and 2.22 along c, with a root mean square of 4.84. On their own k-mesh, these sums have 0.35 states per eV and atom at the Fermi level.", "The resistivity times λ is 13.9 × 10⁻¹⁶ Ω m² in the ab plane and 52.1 along c, with a harmonic mean of 18.4."]}, "run_times": {"this_property": ["r²SCAN single point with band energies, 2 runs (8 atoms, 256 k-points): 15 s (bands at 50 k-points) and 17 s (bands at 126 k-points) on 4 vCPUs (AMD EPYC).", "r²SCAN single point with band energies, 19 runs (8 atoms, 256 k-points): from 8 s (bands at 320 k-points) to 61 s (bands at 1,785 k-points) on 16 vCPUs, summing to 8.3 min.", "BoltzTraP2, band interpolation and Boltzmann transport, 5 runs (8 atoms, 5 bands): from 3 s (50 irreducible k-points) to 25 s (1,768 irreducible k-points) on 4 vCPUs (AMD EPYC), summing to 44 s.", "BoltzTraP2, band interpolation and Boltzmann transport, 2 runs (8 atoms, 5 bands): 1.7 min (4,609 irreducible k-points) and 14 min (12,493 irreducible k-points) on 32 vCPUs (Intel Xeon).", "Together these used 11 vCPU-hours."]}}